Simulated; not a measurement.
{"formula": "Y3Ag", "space_group": "Immm", "property": "optical response and colour of a metal", "method": {"name": "r²SCAN", "program": "dft", "known_error": "In our tests on 21 metals, its reflectance near 633 nm missed the measured one by 4 percentage points in the median, but by 19 to 28 in copper, TiN and AuAl₂, and in an earlier test by 38 in VN."}, "notes": ["The spectrum is that of independent particles, without local fields or spin–orbit coupling. The free electrons' damping isn't calculated, but taken as 0.1 eV. The transitions between bands are smeared by 0.1 eV, and their lifetimes, which would smooth peaks and dips, are left out.", "A reflectance is a flat surface's at normal incidence, and the colour is that of its mirror reflection in daylight. They and ε are means over polarisations. The film is free-standing and has that mean ε, and the sunlight is AM1.5G. The sphere is far smaller than the wavelength, and a value for a range is a mean over photon energy. The dip is the lowest clear local minimum from 390 to 750 nm, and its place is only rough.", "r²SCAN puts the filled d bands of Ag too high, so any transitions from them begin too low, in a true metal by some tenths of an eV.", "The lowest plasmon is taken as the first energy at which ε₁ rises through zero with an ε₂ under 2, or under 5 if that zero is sharp. The strongest peak of energy loss can lie far higher. Over 8 eV ε₁ often grazes zero, so the plasmon can be many eV wide, and another zero could have counted. Its energy hasn't been tested against measurement."], "caution": "The crystal's structure or ground state is in some doubt; see the notes after the results.", "values": {"unscreened_plasma_energy_of_free_electrons_eV": 3.07, "least_unscreened_plasma_energy_over_polarisations_eV": 2.75, "polarisation_of_plasmon_and_onset": "along a", "lowest_plasmon_eV": 11.61, "interband_onset_eV": null, "reflectance_percent": {"450 nm": 52, "550 nm": 48, "633 nm": 50, "650 nm": 51}, "permittivity_at_633_nm": {"ε1": -1.7, "ε2": 14}, "dip_in_reflectance": {"wavelength_nm": 570, "reflectance_percent": 47}, "interband_ε2": {"0.5 eV": 69, "0.75 eV": 46, "1 eV": 25, "1.25 eV": 18, "1.5 eV": 14, "2 eV": 13, "3 eV": 8.3, "5 eV": 4.3}, "plasmonic_quality_−ε1/ε2_at_633_nm": 0.13, "colour_CIELAB": {"L*": 75, "a*": 0, "b*": -3, "C*": 3}, "sunlight_absorbed_by_an_opaque_piece_percent": 44, "daylight_through_a_10_nm_film_percent": 31, "width_of_hyperbolic_range_eV": 0.0, "absorption_of_a_small_sphere_in_water_um2_per_um3": {"400 to 700 nm": 23, "700 to 1350 nm": 8.0}, "mean_interband_ε2_from_800_to_2500_nm": 31}, "structure": {"cell": {"a": 3.744, "b": 5.366, "c": 11.379}, "sites": [["Y", "2a", 0, 0, 0], ["Y", "4j", 0.5, 0, 0.2901], ["Ag", "2c", 0.5, 0.5, 0]], "relaxed_in": "r²SCAN", "starting_structure": "a calculated one from the Alexandria database"}, "ground_state": {"method": "r²SCAN", "program": "dft", "energy_above_hull_meV_per_atom": 61, "magnetic_order": "none"}, "notes_on_the_results": {"notes": ["The free electrons' plasma energy is 3.07 eV (3.4 along a, 3.0 along b and 2.8 along c). The plasmon is given for light polarised along a, where the crystal conducts best. That polarisation's ε₁ first rises through zero at 1.56 eV, but with an ε₂ of 13 that is too damped to count as a plasmon. The lowest zero that is sharp, or has little loss, is the plasmon at 11.61 eV. By axis, the lowest plasmons are: none under 8 eV (a zero at 1.56 eV is too damped) along a, 6.02 eV (a zero at 1.47 eV is too damped) along b and none under 8 eV (a zero at 4.20 eV is too damped) along c.", "Up to 8 eV, the mean ε₂ of the transitions between bands has a local peak of 4.8 at 6.6 eV. For light polarised along a, the ε₂ of the transitions between bands is already over 1 at 0.3 eV, the lowest energy that is looked at, so no onset is given. A clear window, in which it stays under 1 just above the plasmon, is looked for only where the plasmon lies under 5 eV.", "At 633 nm, depending on the polarisation, it reflects 52% along a, 51% along b and 47% along c, a contrast of 5 points.", "The absorption of a small sphere of it in water has no strong, clear peak between 0.5 and 5 eV, but rises to 84 μm² per μm³ by 5 eV. The sphere's plasmon needs ε₁ near −3.5 and a small ε₂.", "From 6.08 eV to 7.01 eV, ε₁ is negative for one polarisation and positive for another, and that is the widest of several such stretches. But to count as hyperbolic it has to be larger in size than ε₂ in both, and no such range is 0.05 eV wide. Within that stretch it comes nearest at 6.52 eV, where ε is −0.72 + 4.8i along a, 0.27 + 4.9i along b and 0.70 + 4.8i along c.", "The remaining notes are on the crystal's structure and ground state.", "Another structure of this formula, one from Alexandria in space group P4/mmm, lies 12 meV per atom below the crystal."]}, "run_times": {"this_property": ["r²SCAN single point with independent-particle optics (4 atoms, 540 k-points, 270-point k-mesh for the optics, 74 bands, k·p interpolation between the k-points): 65 s on 4 vCPUs (Intel Xeon)."]}}